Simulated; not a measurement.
{"formula": "Ta4CoAs", "space_group": "I422", "property": "orbital make-up of the electronic states", "method": {"name": "r²SCAN, with Löwdin's projections of the states", "program": "our DFT code", "known_error": "In our tests on 61 crystals, our DFT code and VASP agreed within 0.05 eV on a centre and 1 point on a share nine times in ten, but another choice of orbitals often changes a share by 10 to 60% of itself, and typically moves a centre by 0.1 eV, or by 0.3 for an early metal's d and 0.7 for a metal's p."}, "notes": ["Our DFT code projects the states on free atoms' orbitals, made orthogonal by Löwdin's method, and our own script averages over energy, so counts and shares are approximate.", "A shell's centre is the mean energy of the middle 80% of its filled states, over all its element's atoms, and its marks are the means around their 10% and 90% points. Its count includes its share of the bonds, so a formally empty shell has one too.", "Energies are from the Fermi level, and states are counted down to −12 eV, or −17 for Ta 5d, As 4s and As 4p. A shell may have gaps between its marks, so its centre is a mean and needn't be a level. Weight in a distant band can pull a mark far out, and the centre too.", "Densities of states are of both spins, and are converged to about 5%, except beside narrow peaks and in dips. Those at the Fermi level are averaged over about 0.1 eV, so beside a steep edge they take in its tail.", "The rest of the states lies in shells that aren't named, such as most elements' outer s, or in no orbital, as between the atoms. Most metals' empty p shells aren't projected on, so their neighbours' counts and shares take in part of that weight.", "These states are calculated without spin–orbit coupling, which would split Ta 5d."], "caution": "The crystal's structure or ground state is in some doubt; see the notes after the results.", "structure": {"cell": {"a": 6.191, "c": 4.994}, "sites": [["Ta", "8j", 0.1593, 0.6593, 0.25], ["Co", "2a", 0, 0, 0], ["As", "2b", 0, 0, 0.5]], "relaxed_in": "r²SCAN", "starting_structure": "a calculated one, made by putting other elements into a structure from the Materials Project or the Crystallography Open Database and relaxing it with the learned potential PET-OMat"}, "values": {"filled_shells": {"Ta 5d": {"electrons_per_atom": 4.1, "centre_eV": -2.37, "lower_mark_eV": -5.4, "upper_mark_eV": -0.6}, "Co 3d": {"electrons_per_atom": 7.8, "centre_eV": -2.13, "lower_mark_eV": -3.7, "upper_mark_eV": -0.7}, "As 4s": {"electrons_per_atom": 1.4, "centre_eV": -13.25, "lower_mark_eV": -13.7, "upper_mark_eV": -9.2}, "As 4p": {"electrons_per_atom": 3.6, "centre_eV": -5.58, "lower_mark_eV": -7.3, "upper_mark_eV": -2.7}}, "states_at_the_fermi_level_per_eV_per_atom": 0.31, "mean_states_per_eV_per_atom_in_ranges_from_the_fermi_level": {"−1.5 to 0 eV": 0.97, "−0.3 to 0 eV": 0.6, "0 to 0.3 eV": 0.44, "0 to 1.5 eV": 0.62}, "shares_at_the_fermi_level_percent": {"Ta 5d": 65, "Co 3d": 23, "As 4p": 1, "the rest": 11}, "states_at_the_fermi_level_per_eV_per_atom_of_its_element": {"Ta 5d": 0.3, "Co 3d": 0.43, "As 4s": 0.003, "As 4p": 0.02}}, "ground_state": {"method": "r²SCAN", "program": "our DFT code", "energy_above_hull_meV_per_atom": 0, "magnetic_order": "antiferromagnetic", "kind_of_order_is_decided_in_this_method": false}, "notes_on_the_results": {"notes": ["Within 1.5 eV of the Fermi level the density of states, per eV and atom and averaged over about 0.1 eV, is highest (1.38) at −1.30 eV. Within 1.5 eV of the Fermi level it is lowest (0.31) at +0.05 eV.", "The remaining notes are on the crystal's structure and ground state.", "The magnetic order is undecided, since the lowest states are too close to rank with confidence. Only some starts reach its moments, and DFT often gives such a metal moments that the real one lacks, so this one's may not be real."]}, "run_times": {"this_property": ["Our DFT code, r²SCAN single point with density of states (12 atoms, 320 k-points, 1,764-point k-mesh for the density of states, spin-polarised): 2.9 min on 16 vCPUs (AMD EPYC)."]}}